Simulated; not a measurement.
{"material": "ZrSi on CdS(10-10)", "family": "semiconductors under one contact", "design": {"semiconductor": "CdS", "face": "(10-10)", "contact": "ZrSi"}, "name": "ZrSi on CdS(10-10)", "semiconductor": "CdS", "semiconductor_face": "(10-10)", "contact": "ZrSi", "contact_structure": "FeB type", "contact_space_group": "Pnma", "spin": "none, so any magnetic order is left out", "terminating_element": null, "segregated_element": null, "method": "Periodic cells of alternating semiconductor and contact, each with two interfaces and its own orientation of the contact, which takes the strain. The learned potential PET-MAD chose each cell's endings and arrangement. Our DFT code then relaxed all but the semiconductor's middle in r²SCAN (PAW, 480 eV). A barrier joins r²SCAN's Fermi level to the bulk's HSE06 band edges through the electrostatic potential in that middle, with spin–orbit coupling in the valence edge. It and the interface energy are means of the cell's two interfaces. The interface energy is against the bulk semiconductor and the strained contact, whose strain energy is the learned potential's, at the chemical potentials given, which are in the middle of any range that is left free, and against the pure element for any added atoms. That with no reservoir has each cell at the potentials that favour it least, of those that the two crystals allow. A relaxation has settled once its forces are under 0.12 eV/Å and the next step promises under 0.03 eV, or once they are under 0.35 eV/Å and two steps have gained under 0.03 eV.", "check_against_measurements": {"summary": "The calculated electron barriers were compared with 84 published values, for cleanly laid metals and a few silicides on 16 semiconductors, and their difference between two semiconductors under one contact was 0.42 eV off (root mean square), or 0.38 eV without two partly finished cases. Diamond, SiC, GaN and ZnO were then set aside, as their barriers had been 0.6 to 1.2 eV off in separate checks of changing the contact, and on the other eleven it was 0.30 eV off, against 0.58 eV for predicting none, with barriers that were 0.16 eV too low on average, and nearly 0.4 eV on ZnS, ZnTe and CdTe. The difference between two contacts on one III–V crystal was worse than predicting none, and so was that between two nitrides or other such compounds on Si or Ge. On Ge, counting a later comparison, six of the seven contacts that were calculated under 0.35 eV measure 0.49 to 0.60. The ordered alloys, InAs, GaSb, AlSb, AlP, BP, BAs, BeTe, CdSe, the polar faces of CdS, compound contacts on any of these but Si and Ge, hole barriers, interface energies and the effect of changing the face are unchecked.", "properties": {"electron barrier": {"bar": "missed, with an error in a change of 0.42 eV, against a bar of 0.40 and 1.50 for predicting no change, once two partly finished cases are counted", "least_change_taken_as_resolved": "0.45 eV"}}, "failed": {"a barrier's change between two contacts on one III–V crystal": "an error in a change of 0.22 eV, against a bar of 0.40 and 0.17 for predicting no change", "a barrier's change between two nitrides or other such compounds on Si or Ge": "an error in a change of 0.36 eV, against a bar of 0.40 and 0.26 for predicting no change"}}, "notes": ["every interface is clean and at 0 K; the search lets the outer 3 to 4 Å of each crystal mix, which for a reactive metal can take up most or all of the contact, as that may be only 11 Å thick", "the search is short and can miss the lowest arrangement, and the barriers have no image lowering or band bending", "the k-mesh is shifted to leave out the zone's centre, so states at a band's very edge aren't sampled; a negative barrier means that the Fermi level lies in the band, and its size is rough", "VASP supplied the band edges' small steps from the k-mesh to the true extrema, and the spin–orbit shift"], "caution": "Some of these results are doubtful; see the notes after them.", "electron_barrier_eV": -0.18, "hole_barrier_eV": 2.34, "hse06_band_gap_eV": 2.16, "interface_energy_J_per_m2": -0.07, "interface_energy_with_no_reservoir_J_per_m2": 1.06, "values_are": "means over the cells", "cells_without_a_result": 0, "barrier_standard_error_eV": 0.11, "barrier_standard_error_is": "from the difference between a cell's two interfaces", "chemical_potentials_against_the_elements_eV": {"Cd": -0.81, "S": -0.81, "Zr": -0.99, "Si": -0.99}, "cells": [{"contact_face": "(001)", "contact_strains_percent": [6.5, -0.1], "area_angstrom2": 56.5, "formula": "Cd24S29Si23Zr27", "electron_barrier_eV": -0.1, "hole_barrier_eV": 2.26, "interface_energy_J_per_m2": -0.06, "rough_electron_barriers_at_the_semiconductors_upper_and_lower_faces_from_the_field_in_its_middle_eV": [0.04, -0.24], "depth_of_the_deepest_atom_whose_bonding_differs_from_the_bulks_angstrom": 3.4, "k_mesh": [4, 4, 1], "largest_force_eV_per_angstrom": 0.031, "relaxation_settled": true, "thickest_mixed_layer_angstrom": 0.3, "contact_atoms": 50, "contact_atoms_over_3.6_angstrom_from_the_semiconductors": 36, "structure_from_the_learned_potential": {"lattice_angstrom": [[4.17, 6.778, 0.0], [-4.17, 6.778, 0.0], [-1.635, 1.183, 40.359]], "species": ["Zr", "Zr", "Si", "Si", "Zr", "Si", "Si", "Zr", "Zr", "Si", "Zr", "Si", "S", "S", "Zr", "Zr", "Cd", "S", "S", "Cd", "S", "Cd", "Cd", "S", "S", "S", "Cd", "Cd", "Cd", "S", "Cd", "S", "Cd", "S", "Cd", "S", "Cd", "S", "Cd", "S", "Cd", "S", "Cd", "S", "Cd", "S", "Cd", "S", "Cd", "S", "Cd", "S", "Cd", "S", "Cd", "S", "Cd", "S", "Cd", "S", "Cd", "Cd", "S", "S", "S", "Zr", "S", "S", "Zr", "Si", "Zr", "Si", "Zr", "Zr", "Si", "Si", "Si", "Zr", "Zr", "Zr", "Zr", "Si", "Si", "Si", "Si", "Zr", "Zr", "Zr", "Zr", "Si", "Si", "Si", "Si", "Zr", "Zr", "Zr", "Zr", "Si", "Si", "Si", "Si", "Zr", "Zr"], "cartesian_positions_angstrom": [[2.261, 5.334, -17.29], [0.196, 1.961, -17.245], [1.581, 7.981, -17.236], [-0.499, 4.598, -17.17], [1.146, 10.439, -16.107], [-3.644, 6.306, -16.068], [-1.593, 9.669, -16.052], [-0.876, 7.044, -16.011], [2.529, 7.562, -14.695], [-1.137, 11.63, -14.684], [0.315, 4.126, -14.498], [-3.03, 8.265, -14.502], [2.072, 9.95, -13.766], [0.189, 6.776, -13.663], [-3.042, 5.59, -13.485], [-0.525, 9.319, -13.471], [3.628, 7.214, -11.796], [0.082, 4.045, -11.547], [-0.052, 10.958, -11.473], [-0.047, 6.491, -10.957], [-2.271, 7.504, -10.372], [-2.077, 3.434, -10.248], [-2.119, 10.065, -10.163], [1.929, 7.67, -10.032], [2.105, 4.166, -7.819], [-2.068, 4.249, -7.86], [-2.133, 6.808, -7.874], [2.09, 6.706, -7.664], [-0.017, 3.407, -6.6], [0.004, 0.85, -6.614], [0.052, 10.151, -6.6], [-0.046, 7.596, -6.636], [0.0, 0.003, -4.214], [0.0, 11.004, -4.214], [0.0, 6.781, -4.214], [0.0, 4.226, -4.214], [2.085, 3.392, -3.01], [-2.085, 7.615, -3.01], [-2.085, 3.392, -3.01], [2.085, 7.615, -3.01], [-2.085, 6.781, -0.602], [-2.085, 4.226, -0.602], [2.085, 6.781, -0.602], [2.085, 4.226, -0.602], [0.0, 10.169, 0.602], [0.0, 7.615, 0.602], [0.0, 3.392, 0.602], [0.0, 0.837, 0.602], [0.0, 6.781, 3.01], [0.0, 4.226, 3.01], [0.0, 0.003, 3.01], [0.0, 11.004, 3.01], [-2.085, 3.392, 4.214], [2.085, 7.615, 4.214], [2.085, 3.392, 4.214], [-2.085, 7.615, 4.214], [2.086, 6.844, 6.64], [1.825, 4.284, 6.587], [-2.033, 6.838, 6.632], [-1.964, 4.275, 6.593], [-0.07, 3.016, 7.708], [-0.083, 10.544, 7.452], [0.022, 7.944, 7.705], [0.049, 0.51, 7.999], [-0.029, 11.068, 9.967], [0.713, 8.59, 10.084], [1.521, 6.094, 10.278], [-0.767, 2.632, 10.326], [3.933, 6.896, 11.006], [-1.632, 7.709, 11.202], [1.936, 3.638, 11.239], [-2.223, 5.806, 12.592], [0.571, 6.511, 12.61], [-1.478, 3.164, 12.667], [-0.073, 9.186, 12.663], [3.08, 7.468, 13.71], [0.992, 4.07, 13.776], [-0.398, 11.612, 13.845], [-2.492, 8.218, 13.868], [-1.273, 5.304, 15.205], [0.81, 8.657, 15.207], [1.519, 6.025, 15.236], [-0.58, 2.639, 15.252], [-1.621, 7.73, 16.44], [0.469, 11.112, 16.42], [3.926, 6.977, 16.466], [1.848, 3.598, 16.478], [0.636, 6.506, 17.82], [-1.449, 3.124, 17.826], [-2.157, 5.769, 17.873], [-0.07, 9.157, 17.87], [3.06, 7.464, 19.056], [0.97, 4.074, 19.06], [-2.496, 8.204, 19.116], [-0.41, 11.594, 19.1], [-1.281, 5.294, 20.464], [0.8, 8.676, 20.45], [1.514, 6.032, 20.488], [-0.586, 2.646, 20.505], [-1.626, 7.728, 21.693], [0.472, 11.118, 21.66], [3.942, 6.99, 21.738], [1.839, 3.592, 21.734]]}, "structure_relaxed_in_r2scan": {"lattice_angstrom": [[4.17, 6.778, 0.0], [-4.17, 6.778, 0.0], [-1.658, 1.13, 40.392]], "species": ["Zr", "Zr", "Si", "Si", "Zr", "Si", "Si", "Zr", "Zr", "Si", "Zr", "Si", "S", "S", "Zr", "Zr", "Cd", "S", "S", "Cd", "S", "Cd", "Cd", "S", "S", "S", "Cd", "Cd", "Cd", "S", "Cd", "S", "Cd", "S", "Cd", "S", "Cd", "S", "Cd", "S", "Cd", "S", "Cd", "S", "Cd", "S", "Cd", "S", "Cd", "S", "Cd", "S", "Cd", "S", "Cd", "S", "Cd", "S", "Cd", "S", "Cd", "Cd", "S", "S", "S", "Zr", "S", "S", "Zr", "Si", "Zr", "Si", "Zr", "Zr", "Si", "Si", "Si", "Zr", "Zr", "Zr", "Zr", "Si", "Si", "Si", "Si", "Zr", "Zr", "Zr", "Zr", "Si", "Si", "Si", "Si", "Zr", "Zr", "Zr", "Zr", "Si", "Si", "Si", "Si", "Zr", "Zr"], "cartesian_positions_angstrom": [[2.279, 5.355, -17.322], [0.213, 1.976, -17.284], [1.605, 7.999, -17.244], [-0.493, 4.619, -17.203], [1.157, 10.464, -16.136], [-3.634, 6.324, -16.08], [-1.577, 9.696, -16.103], [-0.861, 7.081, -16.076], [2.574, 7.57, -14.698], [-1.109, 11.658, -14.734], [0.354, 4.136, -14.59], [-3.002, 8.274, -14.545], [2.09, 9.999, -13.79], [0.173, 6.811, -13.693], [-3.093, 5.669, -13.494], [-0.546, 9.354, -13.508], [3.549, 7.2, -11.772], [0.089, 4.036, -11.529], [-0.056, 10.914, -11.461], [-0.058, 6.49, -11.03], [-2.283, 7.484, -10.382], [-2.075, 3.426, -10.267], [-2.113, 10.046, -10.152], [1.87, 7.675, -9.987], [2.108, 4.157, -7.789], [-2.07, 4.247, -7.85], [-2.133, 6.802, -7.907], [2.089, 6.695, -7.667], [-0.02, 3.394, -6.607], [0.008, 0.843, -6.607], [0.058, 10.131, -6.605], [-0.053, 7.586, -6.622], [0.0, 0.003, -4.214], [0.0, 11.004, -4.214], [0.0, 6.781, -4.214], [0.0, 4.226, -4.214], [2.085, 3.392, -3.01], [-2.085, 7.615, -3.01], [-2.085, 3.392, -3.01], [2.085, 7.615, -3.01], [-2.085, 6.781, -0.602], [-2.085, 4.226, -0.602], [2.085, 6.781, -0.602], [2.085, 4.226, -0.602], [0.0, 10.169, 0.602], [0.0, 7.615, 0.602], [0.0, 3.392, 0.602], [0.0, 0.837, 0.602], [0.0, 6.781, 3.01], [0.0, 4.226, 3.01], [0.0, 0.003, 3.01], [0.0, 11.004, 3.01], [-2.085, 3.392, 4.214], [2.085, 7.615, 4.214], [2.085, 3.392, 4.214], [-2.085, 7.615, 4.214], [2.1, 6.857, 6.675], [1.8, 4.304, 6.564], [-2.009, 6.84, 6.659], [-1.965, 4.283, 6.576], [-0.08, 3.044, 7.768], [-0.104, 10.559, 7.43], [0.038, 7.969, 7.697], [0.069, 0.538, 7.992], [0.012, 11.087, 9.897], [0.689, 8.611, 10.133], [1.568, 6.102, 10.261], [-0.86, 2.647, 10.349], [3.923, 6.94, 11.041], [-1.597, 7.741, 11.277], [2.035, 3.68, 11.236], [-2.198, 5.807, 12.626], [0.618, 6.521, 12.619], [-1.547, 3.138, 12.712], [-0.11, 9.163, 12.705], [3.091, 7.461, 13.71], [0.988, 4.065, 13.76], [-0.38, 11.6, 13.852], [-2.495, 8.205, 13.901], [-1.27, 5.307, 15.24], [0.807, 8.662, 15.241], [1.522, 6.018, 15.254], [-0.571, 2.65, 15.281], [-1.613, 7.732, 16.464], [0.478, 11.112, 16.438], [3.944, 6.979, 16.469], [1.861, 3.592, 16.483], [0.611, 6.487, 17.835], [-1.459, 3.111, 17.842], [-2.168, 5.752, 17.89], [-0.073, 9.142, 17.887], [3.054, 7.442, 19.048], [0.969, 4.051, 19.05], [-2.509, 8.183, 19.117], [-0.429, 11.572, 19.101], [-1.277, 5.279, 20.476], [0.804, 8.665, 20.469], [1.51, 6.021, 20.493], [-0.589, 2.633, 20.508], [-1.627, 7.712, 21.687], [0.466, 11.104, 21.667], [3.944, 6.972, 21.726], [1.857, 3.576, 21.712]]}}, {"contact_face": "(011)", "contact_strains_percent": [-3.3, -4.2], "area_angstrom2": 84.8, "formula": "Cd37S42Si32Zr40", "electron_barrier_eV": -0.26, "hole_barrier_eV": 2.43, "interface_energy_J_per_m2": -0.07, "rough_electron_barriers_at_the_semiconductors_upper_and_lower_faces_from_the_field_in_its_middle_eV": [-0.1, -0.42], "depth_of_the_deepest_atom_whose_bonding_differs_from_the_bulks_angstrom": 4.2, "k_mesh": [4, 2, 1], "largest_force_eV_per_angstrom": 0.1, "relaxation_settled": true, "thickest_mixed_layer_angstrom": 0.0, "contact_atoms": 72, "contact_atoms_over_3.6_angstrom_from_the_semiconductors": 54, "structure_from_the_learned_potential": {"lattice_angstrom": [[0.0, 6.778, 0.0], [-12.511, 0.0, 0.0], [-3.066, 0.441, 38.004]], "species": ["Zr", "Zr", "Zr", "Zr", "Si", "Si", "Si", "Si", "Si", "Si", "Si", "Si", "Zr", "Zr", "Zr", "Zr", "Zr", "Zr", "Zr", "Zr", "S", "S", "S", "S", "Cd", "Cd", "S", "S", "Cd", "Cd", "S", "S", "Cd", "S", "Cd", "Cd", "Cd", "S", "Cd", "S", "Cd", "S", "Cd", "S", "Cd", "S", "Cd", "S", "Cd", "S", "Cd", "S", "Cd", "S", "Cd", "S", "Cd", "S", "Cd", "S", "Cd", "S", "Cd", "S", "Cd", "S", "Cd", "S", "Cd", "S", "Cd", "S", "Cd", "S", "Cd", "S", "Cd", "S", "Cd", "S", "Cd", "S", "Cd", "S", "Cd", "S", "Cd", "S", "Cd", "S", "Cd", "S", "S", "Cd", "Cd", "S", "S", "S", "S", "Zr", "Zr", "Zr", "Zr", "Zr", "Zr", "Zr", "Zr", "Si", "Si", "Si", "Si", "Si", "Si", "Si", "Si", "Zr", "Zr", "Zr", "Zr", "Zr", "Zr", "Zr", "Zr", "Si", "Si", "Si", "Si", "Si", "Si", "Si", "Si", "Zr", "Zr", "Zr", "Zr", "Zr", "Zr", "Zr", "Zr", "Si", "Si", "Si", "Si", "Si", "Si", "Si", "Si", "Zr", "Zr", "Zr", "Zr"], "cartesian_positions_angstrom": [[-8.093, 6.629, -15.568], [-1.819, 6.637, -15.543], [-4.962, 0.85, -15.563], [-11.218, 0.849, -15.535], [-2.902, 2.312, -14.736], [-12.3, 5.135, -14.703], [-9.16, 2.317, -14.72], [-6.06, 5.168, -14.716], [-10.1, 5.686, -13.971], [-3.874, 5.71, -13.978], [-0.732, 1.792, -13.91], [-7.009, 1.747, -13.945], [-11.157, 3.286, -13.148], [-4.957, 3.253, -13.251], [-1.855, 4.25, -13.117], [-8.045, 4.223, -13.076], [-12.176, 6.605, -12.461], [-5.935, 6.627, -12.431], [-2.885, 0.844, -12.388], [-9.123, 0.819, -12.361], [-3.289, 3.08, -11.26], [-9.328, 3.033, -11.209], [-1.603, 5.921, -11.058], [-7.857, 5.947, -10.983], [-0.45, 2.404, -10.859], [-6.407, 3.356, -10.606], [-10.891, 0.286, -10.334], [-4.692, 0.263, -10.25], [-11.228, 4.478, -10.186], [-3.611, 4.907, -9.545], [-6.196, 4.059, -8.089], [-2.126, 4.176, -7.648], [-6.274, 6.65, -8.122], [-10.391, 4.242, -7.772], [-10.316, 0.012, -7.798], [-2.058, 6.61, -7.132], [-8.257, 3.398, -6.644], [-8.199, 0.816, -6.736], [-4.263, 3.288, -6.532], [-4.283, 0.763, -6.628], [-12.415, 3.421, -6.582], [-12.416, 0.878, -6.626], [-4.17, 0.003, -4.214], [-4.17, 4.226, -4.214], [-12.511, 0.003, -4.214], [-12.511, 4.226, -4.214], [-8.341, 0.003, -4.214], [-8.341, 4.226, -4.214], [-6.256, 3.392, -3.01], [-6.256, 0.837, -3.01], [-2.085, 3.392, -3.01], [-2.085, 0.837, -3.01], [-10.426, 3.392, -3.01], [-10.426, 0.837, -3.01], [-2.085, 0.003, -0.602], [-2.085, 4.226, -0.602], [-10.426, 0.003, -0.602], [-10.426, 4.226, -0.602], [-6.256, 0.003, -0.602], [-6.256, 4.226, -0.602], [-4.17, 3.392, 0.602], [-4.17, 0.837, 0.602], [-12.511, 3.392, 0.602], [-12.511, 0.837, 0.602], [-8.341, 3.392, 0.602], [-8.341, 0.837, 0.602], [-12.511, 0.003, 3.01], [-12.511, 4.226, 3.01], [-8.341, 0.003, 3.01], [-8.341, 4.226, 3.01], [-4.17, 0.003, 3.01], [-4.17, 4.226, 3.01], [-2.085, 3.392, 4.214], [-2.085, 0.837, 4.214], [-10.426, 3.392, 4.214], [-10.426, 0.837, 4.214], [-6.256, 3.392, 4.214], [-6.256, 0.837, 4.214], [-10.487, -0.046, 6.56], [-10.426, 4.194, 6.663], [-6.054, -0.057, 6.589], [-6.215, 4.184, 6.617], [-2.114, 0.005, 6.604], [-2.212, 4.211, 6.687], [-0.072, 3.248, 7.447], [-8.288, 0.819, 7.474], [-8.278, 3.316, 7.777], [-12.524, 0.797, 7.86], [-4.247, 3.27, 7.994], [-4.086, 0.754, 8.003], [-8.534, 6.561, 9.667], [-5.017, 4.383, 10.182], [-8.418, 4.129, 10.188], [-0.603, 0.508, 10.293], [-3.558, -0.093, 10.421], [-11.398, 5.249, 10.791], [-1.889, 2.972, 10.802], [-9.914, 1.41, 11.033], [-6.432, 0.442, 11.101], [-6.918, 4.82, 12.103], [-10.078, 3.65, 12.185], [-3.894, 3.632, 12.246], [-0.786, 4.658, 12.275], [-1.831, 1.255, 12.882], [-11.165, 0.258, 12.92], [-8.029, 1.229, 12.987], [-4.905, 0.355, 13.141], [-6.015, 2.817, 13.75], [-9.087, 5.592, 13.736], [-12.243, 2.714, 13.734], [-2.887, 5.571, 13.784], [-0.697, 6.163, 14.514], [-10.082, 2.19, 14.531], [-3.799, 2.236, 14.552], [-6.947, 6.135, 14.555], [-11.156, 4.668, 15.348], [-8.041, 3.683, 15.368], [-1.752, 3.675, 15.379], [-4.899, 4.675, 15.398], [-2.819, 0.285, 16.121], [-9.08, 0.279, 16.114], [-12.205, 1.282, 16.114], [-5.955, 1.306, 16.123], [-10.165, 2.764, 16.968], [-3.9, 2.764, 16.982], [-0.771, 5.584, 16.971], [-7.034, 5.591, 16.983], [-1.723, 2.192, 17.691], [-7.991, 2.195, 17.686], [-11.11, 6.153, 17.68], [-4.857, 6.169, 17.696], [-9.07, 4.674, 18.529], [-2.811, 4.678, 18.536], [-12.195, 3.674, 18.534], [-5.942, 3.681, 18.538], [-0.73, 0.284, 19.285], [-6.989, 0.291, 19.287], [-10.119, 1.285, 19.285], [-3.858, 1.289, 19.292], [-8.075, 2.77, 20.127], [-1.817, 2.765, 20.134], [-11.198, 5.579, 20.128], [-4.94, 5.588, 20.136], [-12.154, 2.198, 20.841], [-5.895, 2.197, 20.84], [-9.024, 6.154, 20.844], [-2.763, 6.16, 20.855], [-6.978, 4.679, 21.691], [-0.723, 4.672, 21.695], [-10.106, 3.673, 21.708], [-3.849, 3.674, 21.706]]}, "structure_relaxed_in_r2scan": {"lattice_angstrom": [[0.0, 6.778, 0.0], [-12.511, 0.0, 0.0], [-3.03, 0.429, 38.075]], "species": ["Zr", "Zr", "Zr", "Zr", "Si", "Si", "Si", "Si", "Si", "Si", "Si", "Si", "Zr", "Zr", "Zr", "Zr", "Zr", "Zr", "Zr", "Zr", "S", "S", "S", "S", "Cd", "Cd", "S", "S", "Cd", "Cd", "S", "S", "Cd", "S", "Cd", "Cd", "Cd", "S", "Cd", "S", "Cd", "S", "Cd", "S", "Cd", "S", "Cd", "S", "Cd", "S", "Cd", "S", "Cd", "S", "Cd", "S", "Cd", "S", "Cd", "S", "Cd", "S", "Cd", "S", "Cd", "S", "Cd", "S", "Cd", "S", "Cd", "S", "Cd", "S", "Cd", "S", "Cd", "S", "Cd", "S", "Cd", "S", "Cd", "S", "Cd", "S", "Cd", "S", "Cd", "S", "Cd", "S", "S", "Cd", "Cd", "S", "S", "S", "S", "Zr", "Zr", "Zr", "Zr", "Zr", "Zr", "Zr", "Zr", "Si", "Si", "Si", "Si", "Si", "Si", "Si", "Si", "Zr", "Zr", "Zr", "Zr", "Zr", "Zr", "Zr", "Zr", "Si", "Si", "Si", "Si", "Si", "Si", "Si", "Si", "Zr", "Zr", "Zr", "Zr", "Zr", "Zr", "Zr", "Zr", "Si", "Si", "Si", "Si", "Si", "Si", "Si", "Si", "Zr", "Zr", "Zr", "Zr"], "cartesian_positions_angstrom": [[-8.082, 6.634, -15.585], [-1.806, 6.649, -15.558], [-4.952, 0.867, -15.58], [-11.207, 0.868, -15.538], [-2.884, 2.335, -14.748], [-12.293, 5.138, -14.701], [-9.148, 2.339, -14.722], [-6.057, 5.165, -14.707], [-10.082, 5.686, -14.01], [-3.859, 5.722, -14.041], [-0.735, 1.826, -13.933], [-6.997, 1.782, -13.983], [-11.156, 3.252, -13.15], [-4.935, 3.23, -13.237], [-1.856, 4.297, -13.104], [-8.034, 4.25, -13.043], [-12.155, 6.641, -12.47], [-5.935, 6.695, -12.459], [-2.9, 0.838, -12.415], [-9.122, 0.821, -12.38], [-3.207, 3.076, -11.25], [-9.309, 3.008, -11.172], [-1.59, 5.98, -11.035], [-7.819, 5.992, -10.961], [-0.452, 2.358, -10.845], [-6.407, 3.365, -10.608], [-10.837, 0.225, -10.321], [-4.7, 0.271, -10.224], [-11.268, 4.446, -10.203], [-3.615, 4.912, -9.6], [-6.206, 4.053, -8.032], [-2.134, 4.174, -7.642], [-6.302, 6.649, -8.19], [-10.416, 4.238, -7.741], [-10.313, 0.014, -7.832], [-2.083, 6.622, -7.189], [-8.278, 3.374, -6.672], [-8.204, 0.801, -6.714], [-4.267, 3.284, -6.551], [-4.298, 0.76, -6.61], [-12.444, 3.399, -6.594], [-12.43, 0.859, -6.616], [-4.17, 0.003, -4.214], [-4.17, 4.226, -4.214], [-12.511, 0.003, -4.214], [-12.511, 4.226, -4.214], [-8.341, 0.003, -4.214], [-8.341, 4.226, -4.214], [-6.256, 3.392, -3.01], [-6.256, 0.837, -3.01], [-2.085, 3.392, -3.01], [-2.085, 0.837, -3.01], [-10.426, 3.392, -3.01], [-10.426, 0.837, -3.01], [-2.085, 0.003, -0.602], [-2.085, 4.226, -0.602], [-10.426, 0.003, -0.602], [-10.426, 4.226, -0.602], [-6.256, 0.003, -0.602], [-6.256, 4.226, -0.602], [-4.17, 3.392, 0.602], [-4.17, 0.837, 0.602], [-12.511, 3.392, 0.602], [-12.511, 0.837, 0.602], [-8.341, 3.392, 0.602], [-8.341, 0.837, 0.602], [-12.511, 0.003, 3.01], [-12.511, 4.226, 3.01], [-8.341, 0.003, 3.01], [-8.341, 4.226, 3.01], [-4.17, 0.003, 3.01], [-4.17, 4.226, 3.01], [-2.085, 3.392, 4.214], [-2.085, 0.837, 4.214], [-10.426, 3.392, 4.214], [-10.426, 0.837, 4.214], [-6.256, 3.392, 4.214], [-6.256, 0.837, 4.214], [-10.503, -0.054, 6.579], [-10.461, 4.188, 6.654], [-6.078, -0.066, 6.606], [-6.237, 4.187, 6.593], [-2.122, 0.012, 6.619], [-2.223, 4.225, 6.671], [-0.105, 3.283, 7.541], [-8.307, 0.828, 7.441], [-8.294, 3.324, 7.793], [-12.532, 0.812, 7.839], [-4.273, 3.307, 8.039], [-4.115, 0.789, 7.932], [-8.539, 6.537, 9.652], [-5.014, 4.441, 10.171], [-8.405, 4.11, 10.182], [-0.62, 0.478, 10.303], [-3.593, 0.044, 10.418], [-11.382, 5.234, 10.775], [-1.918, 3.045, 10.761], [-9.908, 1.414, 11.006], [-6.491, 0.443, 11.095], [-6.934, 4.794, 12.126], [-10.06, 3.639, 12.188], [-3.891, 3.686, 12.246], [-0.754, 4.639, 12.282], [-1.871, 1.281, 12.834], [-11.14, 0.249, 12.89], [-8.02, 1.24, 12.988], [-4.914, 0.308, 13.104], [-6.01, 2.806, 13.783], [-9.116, 5.584, 13.79], [-12.258, 2.68, 13.743], [-2.873, 5.59, 13.791], [-0.699, 6.174, 14.499], [-10.088, 2.19, 14.522], [-3.802, 2.223, 14.524], [-6.96, 6.132, 14.56], [-11.18, 4.665, 15.333], [-8.036, 3.674, 15.364], [-1.765, 3.667, 15.376], [-4.898, 4.683, 15.398], [-2.82, 0.288, 16.132], [-9.072, 0.284, 16.117], [-12.21, 1.284, 16.118], [-5.945, 1.292, 16.126], [-10.164, 2.769, 16.984], [-3.897, 2.774, 16.993], [-0.775, 5.576, 16.986], [-7.036, 5.578, 17.002], [-1.709, 2.194, 17.701], [-7.971, 2.197, 17.695], [-11.096, 6.153, 17.684], [-4.844, 6.162, 17.717], [-9.061, 4.685, 18.552], [-2.798, 4.685, 18.565], [-12.184, 3.669, 18.548], [-5.927, 3.674, 18.554], [-0.713, 0.274, 19.306], [-6.967, 0.283, 19.305], [-10.102, 1.292, 19.313], [-3.841, 1.294, 19.316], [-8.056, 2.766, 20.156], [-1.798, 2.76, 20.173], [-11.183, 5.58, 20.166], [-4.929, 5.586, 20.184], [-12.122, 2.187, 20.871], [-5.863, 2.194, 20.872], [-8.991, 6.169, 20.871], [-2.729, 6.171, 20.893], [-6.958, 4.682, 21.734], [-0.694, 4.675, 21.736], [-10.069, 3.677, 21.741], [-3.811, 3.679, 21.747]]}}], "notes_on_the_results": {"notes": ["in cells 1 and 2 the two interfaces together are rich in the semiconductor's anions, as the search could choose among a face's endings and add atoms; a real contact with fewer to draw on could have another barrier", "at electron barriers under 0.18 eV the Fermi level is inside r²SCAN's own conduction band, whose electrons may hold the barrier up", "a negative interface energy may mean that the two crystals gain by reacting, or may come from where a free chemical potential was put in its range. The barrier is that of the arrangements found, and another search could give a different one", "the search could add or remove atoms at the chemical potentials given, as if from a reservoir, and the interface energy includes what that gained; had the two crystals been their only source, with pure elements left over, the same cells would give 1.06 J/m², or less if those elements reacted in turn", "the calculated gap is 0.2 to 0.4 eV narrower than the measured one"]}, "run_times": ["structure search with the learned potential PET-MAD, 2 runs (103 to 151 atoms): 600 to 853 s each on 16 vCPUs (AMD EPYC).", "r²SCAN relaxation in our DFT code, 2 runs (103 to 151 atoms): 131 to 215 s each on 16 vCPUs (AMD EPYC, Intel Xeon).", "r²SCAN single point in our DFT code (103 atoms): 467 s on 16 vCPUs (Intel Xeon).", "r²SCAN single point in our DFT code (151 atoms): 180 s on 16 vCPUs (AMD EPYC)."]}